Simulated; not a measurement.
{"formula": "VO", "space_group": "Pmmn", "property": "sound speeds, the Debye temperature, and rough estimates of the thermal conductivity", "method": {"name": "Christoffel's equation for sound, starting from the crystal as relaxed in PBE", "program": "dft", "in_general": "The elastic constants, from strained cells in the ground state's own method, give the speeds and the Debye temperature. Cahill's model gives the conductivity of a glass, and Slack's formula a rough one for the crystal, with no scattering calculated and the anharmonicity guessed from Poisson's ratio. In our test on 51 measured crystals, with r²SCAN's elastic constants, Slack's was typically off by a factor of 2.6, either way. The ground state's own program gives the stresses. Our own scripts fit the elastic constants to them, and apply the published formulas.", "caveats": ["Real VO has many of both its V and its O sites empty. This is the ideal structure, with none empty."]}, "values": {"longitudinal_sound_speed_of_a_polycrystal_in_km/s": null, "shear_sound_speed_of_a_polycrystal_in_km/s": null, "Debye_mean_of_the_sound_speeds_in_km/s": null, "highest_sound_speed_in_any_direction_in_km/s": null, "lowest_sound_speed_in_any_direction_in_km/s": null, "acoustic_impedance_of_a_polycrystal_in_MRayl": null, "Debye_temperature_from_the_elastic_constants_in_K": null, "least_lattice_thermal_conductivity_at_300_K_by_Cahill's_model_in_W/(m_K)": null, "lattice_thermal_conductivity_at_300_K_by_Slack's_formula_in_W/(m_K)": null}, "structure": {"origin_choice": 2, "cell": {"a": 3.184, "b": 4.182, "c": 2.866}, "sites": [["V", "2a", 0.25, 0.25, 0.1869], ["O", "2b", 0.25, 0.75, 0.3045]], "relaxed_in": "PBE", "starting_structure": "a calculated one from the Materials Project"}, "notes_on_the_results": {"notes": ["Sound, from the elastic constants by the DFT code's PBE: there are no speeds to give.", "Elastic constants in GPa (atoms relaxed under strains of about 1%, x along a and y in the plane of a and b): C₁₁ = 378, C₁₂ = 30.3, C₁₃ = 196, C₂₂ = 406, C₂₃ = 78.9, C₃₃ = 254, C₄₄ = −6.6, C₅₅ = 191, C₆₆ = 15.8.", "The crystal is mechanically unstable, and has no moduli: the strain ε₄ lowers its energy."]}, "run_times": {"this_calculation": ["PBE relaxation in a fixed cell for the elastic constants, 7 runs (8 atoms, 630 k-points, spin-polarised): from 5 s (1 step) to 82 s (5 steps) on 16 vCPUs (AMD EPYC), summing to 4.0 min."]}}